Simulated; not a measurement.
{"formula": "La4AuTe2Se", "space_group": "P2/m", "property": "Bader charges", "method": {"name": "r²SCAN+rVV10, with Bader's analysis of the density", "program": "our DFT code", "known_error": "In our tests on over 100 crystals, our DFT code's and VASP's mean charges of an element differed by 0.01 e in the median, and by about 0.3 e at most, in perchlorates, where our DFT code's match a calculation with all the electrons."}, "notes": ["Sites are numbered by element in the order of the structure's list, and are given only where an element's atoms differ by 0.05 e or more.", "A Bader charge is not an oxidation state: in a salt it's usually smaller, and in an alloy it also counts how the atoms share the space.", "Our own script averages the atoms' charges, and gives any maximum of the density on a bond between two like atoms of a non-metal or metalloid to those atoms.", "Electrons between the atoms, as in an electride, count as an atom's unless the density has a maximum there.", "The values leave out spin–orbit coupling."], "structure": {"cell": {"a": 7.786, "b": 4.35, "c": 7.861, "beta": 108.88}, "sites": [["La", "2m", 0.2585, 0, 0.7668], ["La", "2n", 0.2372, 0.5, 0.2276], ["Au", "1a", 0, 0, 0], ["Te", "1f", 0, 0.5, 0.5], ["Te", "1g", 0.5, 0, 0.5], ["Se", "1e", 0.5, 0.5, 0]], "relaxed_in": "r²SCAN+rVV10", "starting_structure": "a calculated one from the Alexandria database"}, "values": {"mean_charges_e": {"La": 1.55, "Au": -1.92, "Te": -1.39, "Se": -1.5}, "charges_of_unlike_sites_e": {"Te1": -1.41, "Te2": -1.36}, "mean_basin_volumes_Å3": {"La": 24.0, "Au": 38.3, "Te": 41.8, "Se": 33.9}}, "ground_state": {"method": "r²SCAN+rVV10", "program": "our DFT code", "energy_above_hull_meV_per_atom": 23, "magnetic_order": "none"}, "run_times": {"this_property": ["Our DFT code, r²SCAN+rVV10 single point with Bader charges (8 atoms, 336 k-points): 22 s on 16 vCPUs (AMD EPYC)."]}}